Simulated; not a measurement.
{"formula": "KIr4O8", "space_group": "I4/m", "property": "magnetic ground state among collinear orders", "method": {"name": "r²SCAN", "program": "The DFT code, and the DFT code for spin–orbit coupling, in r²SCAN's locally collinear form", "known_error": "On oxides and halides that come out as metals without a U in our tests, it told rightly whether a magnet has a net moment or is an antiferromagnet in 25 of 44, and gave moments to 32 of 38 that have no magnetic order. Its competing phases and elements may have used one too. Put on one zero, their energies agreed within 0.13 meV per atom in nine of ten, but about one magnetic run in fifty ended in another state."}, "notes": ["The moments are spins alone, and a site's is that within a sphere whose radius is about 0.4 of its atom's shortest bond. That holds only a third to three quarters of a 4d or 5d ion's spin.", "A label such as O1 counts that element's sites, in the structure's order.", "The values with spin–orbit coupling rest on a further run, with no atom moved and the spins started along c. All the others leave it out.", "Without a U, r²SCAN can turn an insulating oxide or halide with moments into a metal.", "The magnetic orders were compared without spin–orbit coupling, which is strong on Ir, and can change which is lowest.", "r²SCAN can give a metal moments that are too large, or that the real one lacks, and can choose the wrong order."], "caution": "Some of these results are doubtful; see the notes after them.", "structure": {"cell": {"a": 9.981, "c": 3.183}, "sites": [["K", "2a", 0, 0, 0], ["Ir", "8h", 0.1473, 0.3321, 0], ["O", "8h", 0.0481, 0.657, 0], ["O", "8h", 0.299, 0.6508, 0]], "relaxed_in": "r²SCAN", "starting_structure": "a measured one from the Crystallography Open Database"}, "values": {"magnetic_order": "ferromagnetic", "kind_of_order_is_decided_in_this_method": false, "net_moment_μB_per_formula_unit": 3.0, "magnetisation_T": 0.22, "site_moments_μB": {"Ir": 0.34, "O1": 0.21, "O2": 0.04}, "spin_polarisation_at_fermi_level_percent": -72, "whole_band_gap_of_the_insulating_spin_eV": 1.67, "with_spin_orbit": {"sizes_of_spin_moments_μB": {"Ir": 0.17, "O": {"from": 0.02, "to": 0.11}}, "net_spin_moment_μB_per_formula_unit": 1.53}, "without_it_on_the_same_k_points": {"sizes_of_spin_moments_μB": {"Ir": 0.34, "O": {"from": 0.04, "to": 0.21}}, "net_spin_moment_μB_per_formula_unit": 3.0}, "list_of_orders": [{"order": "parallel spins", "energy_meV_per_magnetic_atom": 0}, {"order": "spins opposed in all of the Ir–Ir pairs at 3.07 Å and none at 4.46 Å", "energy_meV_per_magnetic_atom": 2.2}, {"order": "parallel spins (0.3 μB on only half of the Ir)", "energy_meV_per_magnetic_atom": 3.3}, {"order": "spins opposed in all of the Ir–Ir pairs at 3.07 Å and all at 4.46 Å (0.3 μB on only half of the Ir)", "energy_meV_per_magnetic_atom": 3.4}]}, "ground_state": {"method": "r²SCAN", "program": "The DFT code, and the DFT code for spin–orbit coupling, in r²SCAN's locally collinear form", "energy_above_hull_meV_per_atom": 15}, "notes_on_the_results": {"notes": ["By their coarse meshes of k-points, the list's energies can be several meV off.", "The polarisation is averaged over about 0.1 eV, and is negative since it favours the minority spin.", "The magnetic order is undecided, since the lowest states are too close to rank with confidence. One of them has opposed spins and no net moment, and the values are for another.", "This is the lowest state found from nine collinear starts. The list's distances and energies, per Ir, are from rougher runs with fewer k-points, on the structure relaxed from parallel spins. With the two compared states relaxed and with the full k-points, the best other state lies 1.0 meV per Ir higher. The list leaves out further states, from +4.1 up.", "It is a half-metal, with its gap in the majority spin. The polarisation's average reaches an edge of that gap, so the polarisation isn't a half-metal's 100% in the other spin, and the crystal may only be near one.", "The run with the coupling was started afresh, and also from larger moments. The starts ended within 0.1 meV per atom of each other, and the first is given.", "With spin–orbit coupling, Ir's spin density can point many ways within each atom, and r²SCAN has no unique form for that. The run with it takes the locally collinear form, which follows the spin's direction at each point. The gap and Ir's spin can depend strongly on that choice, and on the code. The projected form, which is the DFT code's default and takes only the spin along one axis, tends to give narrower gaps, and the multicollinear form wider ones. None is known to be the most accurate.", "The integral of the spin density's size, whatever its direction, is 1.59 μB per formula unit with the coupling and 3.09 without it."]}}